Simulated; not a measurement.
{"formula": "Ag8Se2S", "space_group": "Cm", "property": "Bader charges", "method": {"name": "r²SCAN, with Bader's analysis of the density", "program": "our DFT code", "known_error": "In our tests on over 100 crystals, our DFT code's and VASP's mean charges of an element differed by 0.01 e in the median, and by about 0.3 e at most, in perchlorates, where our DFT code's match a calculation with all the electrons."}, "notes": ["Sites are numbered by element in the order of the structure's list, and are given only where an element's atoms differ by 0.05 e or more.", "A Bader charge is not an oxidation state: in a salt it's usually smaller, and in an alloy it also counts how the atoms share the space.", "Our own script averages the atoms' charges, and gives any maximum of the density on a bond between two like atoms of a non-metal or metalloid to those atoms.", "The remaining notes are on the crystal's structure and ground state.", "r²SCAN puts Cu's and Ag's filled d levels too high, so such a compound's gap is typically 0.6 to 1.1 eV too narrow, and can close."], "structure": {"cell": {"a": 6.673, "b": 13.489, "c": 5.463, "beta": 118.77}, "sites": [["Ag", "2a", 0, 0, 0], ["Ag", "2a", 0.1981, 0, 0.5799], ["Ag", "4b", 0.0094, 0.328, 0.8494], ["Ag", "4b", 0.0265, 0.1879, 0.2703], ["Ag", "4b", 0.4213, 0.1029, 0.3026], ["Se", "4b", 0.3682, 0.3421, 0.6406], ["S", "2a", 0.5981, 0, 0.0327]], "relaxed_in": "r²SCAN", "starting_structure": "a calculated one from the Alexandria database"}, "values": {"mean_charges_e": {"Ag": 0.22, "Se": -0.54, "S": -0.71}, "charges_of_unlike_sites_e": {"Ag1": 0.18, "Ag2": 0.22, "Ag3": 0.28, "Ag4": 0.23, "Ag5": 0.19}, "mean_basin_volumes_Å3": {"Ag": 18.4, "Se": 23.8, "S": 20.5}}, "ground_state": {"method": "r²SCAN", "program": "our DFT code", "energy_above_hull_meV_per_atom": 83, "magnetic_order": "none"}, "run_times": {"this_property": ["Our DFT code, r²SCAN single point with Bader charges (11 atoms, 189 k-points): 62 s on 4 vCPUs (Intel Xeon)."]}}